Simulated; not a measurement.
{"formula": "LiPuSe2", "space_group": "R-3m", "property": "refractive index and optical absorption", "method": {"name": "r²SCAN by independent particles, moved to HSE06's gap, without excitons, local fields, phonons or spin–orbit coupling", "program": "dft", "known_error": "We have no test on magnets, and in our tests on 54 other crystals with direct gaps over 1.2 eV, it missed the refractive index measured below the gap by 3% on average."}, "notes": ["Spin–orbit coupling, which is left out, splits a partly filled f shell, and may change the gap and this spectrum markedly.", "The onsets share the error of HSE06's gap. We have no test on such magnets, and in our tests on four magnetic dioxides of actinides HSE06 missed the measured gap by 0.3 eV on average.", "Coordinates of k are in the reciprocal axes of the conventional cell.", "The remaining notes are on the crystal's structure and ground state.", "A partly filled 5f shell has several states in r²SCAN, and a calculation can end in one that is up to 0.1 eV per atom above the lowest, with another gap and another ranking of the magnetic orders.", "r²SCAN puts the filled 5f levels of plutonium too high and the empty ones too low, so the real gap may be much wider than r²SCAN's.", "r²SCAN can choose the wrong magnetic order, or give one to a crystal that really has none."], "caution": "Some of these results are doubtful; see the notes after them.", "structure": {"cell": {"a": 4.185, "c": 19.378}, "sites": [["Li", "3a", 0, 0, 0], ["Pu", "3b", 0, 0, 0.5], ["Se", "6c", 0, 0, 0.2516]], "relaxed_in": "r²SCAN", "starting_structure": "a calculated one from the Alexandria database"}, "values": {"refractive_index_at_long_wavelengths": 2.51, "electronic_permittivity": 6.28, "refractive_index_at_589_nm": 2.82, "refractive_index_at_589_nm_by_polarisation": {"across c": 2.96, "along c": 2.51}, "birefringence_at_long_wavelengths": 0.277, "birefringence_at_589_nm": 0.515, "abbe_number": null, "onset_of_direct_absorption_at_1_per_μm_eV": 2.28, "onset_above_band_gap_eV": 0.97, "onset_of_direct_absorption_at_10_per_μm_eV": 2.47, "direct_absorption_at_589_nm_per_μm": 0, "efficiency_of_an_ideal_solar_cell_0.5_μm_thick_by_direct_absorption_percent": 8.6}, "ground_state": {"method": "r²SCAN", "program": "dft", "energy_above_hull_meV_per_atom": 0, "magnetic_order": "ferromagnetic", "kind_of_order_is_decided_in_this_method": false}, "notes_on_the_results": {"notes": ["Every transition is moved up by 1.51 eV, which makes the least direct gap 2.20 eV, as in HSE06. The band gap in HSE06 is 1.32 eV, and without phonons nothing is absorbed between the two.", "The transition across r²SCAN's least direct gap, at the zone-boundary point k = (0.5, 0, 0.5), is forbidden or nearly so: its Kane energy 2|p|²/m is under 0.01 eV. The first transition at that point whose mean Kane energy is 1 eV or more lies 1.13 eV higher.", "The polarisations' onsets lie close together: their spread, from where one reaches 1 per μm to where all do, is 0.08 eV.", "Up to 9 eV, the mean ε₂, smoothed by 0.1 eV, has 5 peaks, of which the lowest in energy and the most prominent are 3.5 at 2.6 eV, 4.7 at 3.9 eV, 7.2 at 5.6 eV and 9.9 at 8.7 eV.", "The mean index rises by 0.3129 from 656 to 486 nm, for an Abbe number of 5.8, which doesn't count, since the crystal absorbs at or near those wavelengths.", "Sunlight (AM1.5G) offers 35.5 mA/cm² above the band gap of 1.32 eV, of which a film 500 nm thick on a mirror, with no reflection at its front, absorbs 9.5 by direct transitions. With only the radiative loss of a perfect absorber with that gap, a film's efficiency would be 8.6%. With so indirect a gap a real film also absorbs with a phonon's help, as silicon does, and could be far more efficient. That is as uncertain as the absorption near the edge.", "The shift exceeds the gap that it corrects, so the strength of the absorption near the edge is uncertain. Where that absorption is strong, the index is uncertain too, even at long wavelengths. In a magnet one shift for all transitions is crude, and those within an ion's own shell, which colour many such crystals, are missing. Its magnetic order, with its orbitals, has less symmetry than the given structure, and so adds to any difference between polarisations. Domains, or warmth, would average that part out. With Pu, spin–orbit coupling could lower the edge by anything from almost nothing to about 1.2 eV, and no value from this spectrum is corrected for that. If p, d or f levels of Pu form a band edge, spin–orbit coupling mixes them, which can brighten a weak or forbidden transition, though not one that parity forbids. r²SCAN misplaces the f levels of Pu, so the transitions from or to them are unreliable.", "The order of its spins splits polarisations that the given structure makes alike, so the spread of the onsets is unsure, and the birefringence may owe something to that order.", "The remaining notes are on the crystal's structure and ground state.", "The ground state's moments on plutonium are the spins alone, without the orbital moments that spin–orbit coupling brings. The real moments on plutonium, and their order, may be quite different, or they may vanish.", "The magnetic order is undecided, since the lowest states are too close to rank with confidence.", "A distortion to a lower symmetry strains the crystal by up to 0.7%, which is averaged out in the structure that is given."]}, "run_times": {"this_property": ["HSE06 single point with band energies, 2 runs (4 atoms, 75 k-points, bands at 8 k-points, spin-polarised): 61 s to 2.7 min each on 16 vCPUs.", "PBEsol+U single point, 2 runs (4 atoms, 30 k-points, spin-polarised): 9 to 13 s each on 4 vCPUs (Intel Xeon).", "PBEsol+U search for the lowest filling of the orbitals (4 atoms, 30 k-points, spin-polarised, light settings): 38 s on 4 vCPUs (Intel Xeon).", "r²SCAN single point with independent-particle optics, 2 runs (4 atoms, 405 k-points, spin-polarised): 2.3 min (1 k-point for the optics, 19 empty bands) and 17 min (31 empty bands, k·p interpolation between the k-points) on 4 vCPUs (Intel Xeon).", "Together these used 2.4 vCPU-hours."]}}